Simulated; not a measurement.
{"formula": "Mg2Pt3O8", "space_group": "R-3m", "property": "relaxed structure and formation energy", "method": {"name": "r²SCAN", "program": "our DFT code", "known_error": "On oxides and halides in our tests, it missed measured formation enthalpies by 0.07 eV per atom and volumes by 1% on average. Its competing phases and elements may have used one too. Put on one zero, their energies agreed within 0.13 meV per atom in nine of ten, but about one magnetic run in fifty ended in another state."}, "notes": ["A learned potential took the relaxation's first steps, and DFT finished it. No distortion of lower symmetry was looked for, except any that an order of spins or orbitals brings, so the crystal may be unstable against one.", "The values with spin–orbit coupling rest on a further run, with no atom moved. All the others leave it out. In our tests on six compounds, our DFT code and VASP differed by 0.01 eV per atom on average in the coupling's effect on the formation energy.", "The hull is built from a list of measured and predicted phases of these elements, in the same method. Most of those were relaxed by a learned potential and then loosely by DFT, which in a few left the potential's cell as it was.", "In our tests the cohesive energies of 22 transition metals missed by 0.4 eV per atom on average, and a compound carries its elements' errors in proportion.", "A label such as O1 counts that element's sites, in the structure's order.", "The formation energy is relative to hcp Mg, fcc Pt and O₂ molecules.", "Our list of phases has no other structure of this formula, so none was compared.", "In our tests on compounds of Rh, Ir, Pd, Pt or Au with oxygen or a halogen, the gap in r²SCAN was typically 30 to 50% narrower than HSE06's, which may itself be too wide."], "structure": {"cell": {"a": 6.018, "c": 14.593}, "sites": [["Mg", "6c", 0, 0, 0.353], ["Pt", "9d", 0.5, 0, 0.5], ["O", "6c", 0, 0, 0.0983], ["O", "18h", 0.1521, 0.8479, 0.2457]], "relaxed_in": "r²SCAN", "before_relaxation": {"source": "a calculated one, made by putting other elements into a structure from the Materials Project or the Crystallography Open Database and relaxing it with the learned potential PET-OMat", "space_group": "R-3m", "cell": {"a": 6.096, "c": 14.683}, "sites": [["Mg", "6c", 0, 0, 0.3529], ["Pt", "9d", 0.5, 0, 0.5], ["O", "6c", 0, 0, 0.0991], ["O", "18h", 0.1512, 0.8488, 0.246]]}}, "values": {"formation_energy_eV_per_atom": -1.344, "energy_above_hull_meV_per_atom": 27, "cohesive_energy_eV_per_atom": 4.67, "band_gap_eV": 2.16, "gap_is_direct": false, "least_direct_gap_eV": 2.21, "density_g_per_cm3": 8.29, "volume_Å3_per_atom": 11.74, "magnetic_order": "none", "formation_energy_with_spin_orbit_eV_per_atom": -1.363, "band_gap_with_spin_orbit_eV": 2.18, "least_direct_gap_with_spin_orbit_eV": 2.22, "dimensions_of_bonding": 3, "is_polar": false, "nearest_neighbours_Å": {"Pt–O": 2.0, "Mg–O": 2.13}, "neighbours": {"Mg": "6 O (3 at 2.13 and 3 at 2.23 Å) [distorted MgO₆ trigonal prism]", "Pt": "6 O (2 at 2.00 and 4 at 2.03 Å) [PtO₆ octahedron, angles 83 to 97°]", "O1": "3 Pt at 2.00 Å", "O2": "2 Pt at 2.03 Å and 2 Mg at 2.13 and 2.23 Å"}, "shortest_distances_of_other_pairs_Å": {"Pt–Pt": 3.01, "Mg–Pt": 3.23, "Mg–Mg": 3.52}, "lowest_mixture_of_other_formulas": [{"formula": "Mg2PtO4", "space_group": "C2", "share_of_atoms": 0.538, "formation_energy_eV_per_atom": -2.009, "structure_is_by_analogy": true}, {"formula": "PtO2", "space_group": "Pnnm", "share_of_atoms": 0.462, "formation_energy_eV_per_atom": -0.625, "structure_is_from": "the Materials Project"}], "energy_above_that_mixture_meV_per_atom": 27}, "notes_on_the_results": {"notes": ["Through its 6 O, Mg shares edges with 3 Mg and 3 Pt, and corners with 6 Pt. Through its 6 O, Pt shares edges with 2 Mg and 4 Pt, and corners with 4 Mg.", "The relaxed crystal is itself among the listed phases, one built by analogy with a form of Ca₂Pt₃O₈.", "No moments survive from a start with parallel spins.", "The band gap is indirect, from a point near k = (0.39, 0, 1.17) to a point near k = (0, 0.44, 0.09). At their nearest, the two edges' k-points lie 0.21 Å⁻¹ apart. The least direct gap lies at a point near k = (0, 0.48, 0.1). Here k is in the reciprocal axes of the conventional cell."]}, "run_times": {"relaxation_and_ground_state": ["The learned potential PET-MAD, first guess at the structure, which DFT may not use (13 atoms): 9 s on 4 vCPUs (Intel Xeon).", "Our DFT code, r²SCAN single point, 3 runs (13 atoms): from 6 s (50 k-points) to 16 s (7×7×7 k-mesh) on 4 vCPUs (AMD EPYC), summing to 30 s.", "Our DFT code, r²SCAN relaxation (13 atoms, 4×4×4 k-mesh, 6 steps): 15 s on 4 vCPUs (AMD EPYC).", "Our DFT code, r²SCAN single point with band energies, 2 runs (13 atoms, 4×4×4 k-mesh): 10 s (bands at 23 k-points) and 13 s (bands at 62 k-points) on 4 vCPUs (AMD EPYC).", "Our DFT code, r²SCAN+SOC single point with band energies (13 atoms, 50 k-points, bands at 12 k-points): 7 s on 16 vCPUs (AMD EPYC).", "Together these used 7.0 vCPU-minutes."]}}